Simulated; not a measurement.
{"formula": "Co2TiAl", "space_group": "Fm-3m", "property": "relaxed structure and ground state", "method": {"name": "revPBE", "program": "dft", "in_general": "The crystal is relaxed with density functional theory in a plane-wave PAW code, using revPBE, a GGA functional, with spin. DFT starts from a learned potential's guess (PET-MAD or PET-OMat) where that lies near the starting structure, and from the starting structure too where the guess goes far. A few collinear magnetic orders are tried wherever a moment survives, and the relaxation keeps the starting symmetry unless such an order lowers it. All this is at 0 K, for perfectly ordered crystals, without zero-point energy, spin–orbit coupling, a Hubbard U or long-range dispersion forces."}, "values": {"volume_Å3_per_atom": 12.62, "density_g_per_cm3": 6.34, "formation_energy_eV_per_atom": -0.599, "band_gap_eV": 0.0, "magnetic_order": "ferromagnetic", "net_spin_moment_μB_per_formula_unit": 1.0, "largest_atomic_spin_moment_μB": 0.65}, "structure": {"cell": {"a": 5.866}, "sites": [["Co", "8c", 0.25, 0.25, 0.25], ["Ti", "4a", 0, 0, 0], ["Al", "4b", 0.5, 0.5, 0.5]], "relaxed_in": "revPBE", "starting_structure": "a calculated one from the Materials Project", "before_relaxation": {"space_group": "Fm-3m", "cell": {"a": 5.799}, "sites": [["Co", "8c", 0.25, 0.25, 0.25], ["Ti", "4a", 0, 0, 0], ["Al", "4b", 0.5, 0.5, 0.5]]}}, "notes_on_the_results": {"notes": ["Relaxed Co₂TiAl: space group Fm-3m, 4 atoms in the primitive cell, 12.62 Å³ per atom, 6.34 g/cm³", "Neighbours: Co has 4 Al at 2.54 Å, 4 Ti at 2.54 Å and 6 Co at 2.93 Å. Ti has 8 Co at 2.54 Å and 6 Al at 2.93 Å. Al has 8 Co at 2.54 Å and 6 Ti at 2.93 Å.", "Formation energy: −0.599 eV per atom, from ferromagnetic hcp Co (space group P6_3/mmc), hcp Ti (space group P6_3/mmc) and fcc Al (space group Fm-3m).", "Magnetism: ferromagnetic, with a net moment of 1.00 μB per formula unit (μ₀M = 0.231 T). The moments within atomic spheres, whose radii are about 0.4 of each atom's shortest bond and so grow with it, are Co 0.65, Ti −0.14 μB.", "This is the lowest state found from eight collinear starts. On the structure relaxed from parallel spins, rougher runs with fewer k-points give the states these energies in meV per Co, by the share of Co–Co pairs that are opposed: parallel, 0; 1/3 at 2.93 Å, +6.9; 1/6 at 2.93 Å, +11.9; 2/3 at 2.93 Å (0.4 μB on Co), +33. With each relaxed and with the full k-points, the best other state lies 10.3 meV per Co higher. The list leaves out the state without moments, which lies at +45.", "Band gap (revPBE): none, so it is a metal. The density of states at the Fermi level, averaged over about 0.1 eV, is 0.35 per eV per atom. Its spin polarisation is 100%, in favour of the majority spin. It is a half-metal: the minority spin has a gap of 0.45 eV, with the Fermi level 0.24 eV above the gap's lower edge."]}, "run_times": {"this_calculation": ["revPBE single point, 8 runs: from 3 s (4 atoms, 6×6×6 k-mesh, spin-polarised) to 78 s (8 atoms, 2,048 k-points, spin-polarised) on 4 vCPUs, summing to 2.8 min.", "revPBE single point (16 atoms, 1,024 k-points, spin-polarised): 18 s on 16 vCPUs (AMD EPYC).", "revPBE relaxation, 3 runs (spin-polarised): from 7 s (4 atoms, 16×16×16 k-mesh, 2 steps) to 47 s (8 atoms, 392 k-points, 7 steps) on 4 vCPUs, summing to 68 s.", "revPBE relaxation, 3 runs (spin-polarised): from 8 s (16 atoms, 196 k-points, 5 steps) to 22 s (16 atoms, 1,024 k-points, 4 steps) on 16 vCPUs (AMD EPYC), summing to 43 s.", "revPBE single point, 4 runs (spin-polarised, light settings): from 4 s to 31 s (both of those: 4 atoms, 9×9×9 k-mesh) on 4 vCPUs, summing to 46 s.", "revPBE single point with band energies, 2 runs (4 atoms, 16×16×16 k-mesh, spin-polarised): 21 s (bands at 5 k-points) and 23 s (bands at 145 k-points) on 4 vCPUs (Intel Xeon).", "Together these used 38 vCPU-minutes."]}}